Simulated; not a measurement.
{"formula": "KI", "space_group": "Fm-3m", "property": "relaxed structure and ground state", "method": {"name": "vdW-DF2", "program": "VASP 6.6.1", "in_general": "The crystal is relaxed with density functional theory in VASP, a plane-wave PAW code, using vdW-DF2, a nonlocal van der Waals functional, with spin. DFT starts from a learned potential's guess (PET-MAD or PET-OMat) where that lies near the starting structure, and from the starting structure too where the guess goes far. A few collinear magnetic orders are tried wherever a moment survives, and the relaxation keeps the starting symmetry unless such an order lowers it. All this is at 0 K, for perfectly ordered crystals, without zero-point energy, spin–orbit coupling or a Hubbard U. VASP gives the energies, forces and stresses, and our own optimiser moves the atoms and the cell, with the stress corrected for the finite cutoff.", "caveats": ["Spin–orbit coupling, which is left out, may narrow this gap. In our tests on 207 iodides, pooled over methods from PBE and r²SCAN to hybrids and G₀W₀, it took 0.2 eV off the gap in the median, and up to 0.5."]}, "values": {"volume_Å3_per_atom": 45.93, "density_g_per_cm3": 3.0, "formation_energy_eV_per_atom": -1.628, "band_gap_eV": 3.57, "least_direct_gap_eV": 3.57, "magnetic_order": "none"}, "structure": {"cell": {"a": 7.163}, "sites": [["K", "4a", 0, 0, 0], ["I", "4b", 0.5, 0.5, 0.5]], "relaxed_in": "vdW-DF2", "starting_structure": "a measured one from the Crystallography Open Database", "before_relaxation": {"space_group": "Fm-3m", "cell": {"a": 7.049}, "sites": [["K", "4a", 0, 0, 0], ["I", "4b", 0.5, 0.5, 0.5]]}}, "measured": ["Measured at an unlisted temperature: a = 7.066 Å (Wyckoff, Crystal Structures, volume 1, 1963; COD 9008654). The relaxed volume is 4.2% larger.", "The calculation began from the structure of COD 9009735 (the Crystallography Open Database).", "That cell is probably in kX units, and so 0.2% too short, which makes its volume 0.6% too small."], "notes_on_the_results": {"notes": ["Relaxed KI: space group Fm-3m, 2 atoms in the primitive cell, 45.93 Å³ per atom, 3.00 g/cm³", "Neighbours: K has 6 I at 3.58 Å [KI₆ octahedron]. I has 6 K at 3.58 Å.", "Formation energy: −1.628 eV per atom, from bcc K (space group Im-3m) and solid I₂ (space group Cmce).", "Magnetism: no moments survive from a start with parallel spins.", "Band gap (vdW-DF2): 3.57 eV, direct, at Γ. Spin–orbit coupling, which is left out, may narrow this gap. In our tests on 207 iodides, pooled over methods from PBE and r²SCAN to hybrids and G₀W₀, it took 0.2 eV off the gap in the median, and up to 0.5."]}, "run_times": {"this_calculation": ["VASP, vdW-DF2 single point (2 atoms, 4×4×4 k-mesh, spin-polarised, light settings): 9 s on 16 vCPUs (AMD EPYC).", "The learned potential PET-OMat, finite-difference Hessian to precondition DFT's relaxation, 2 runs (2 atoms): 10 to 11 s each on 4 vCPUs (AMD EPYC).", "VASP, vdW-DF2 relaxation, 2 runs (2 atoms): 26 s (4×4×4 k-mesh, 4 steps) and 30 s (6×6×6 k-mesh, 3 steps) on 16 vCPUs (AMD EPYC).", "VASP, vdW-DF2 single point with band energies (2 atoms, 5×5×5 k-mesh, bands at 31 k-points): 25 s on 16 vCPUs (AMD EPYC).", "Together these used 25 vCPU-minutes."]}}